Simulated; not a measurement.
{"series": "Hf(N(CH3)2)3*, on the clean faces of conductors", "what_changes": "the face", "about": "These values are gathered from the members' own records, and the series may have further members that aren't given here. A pair of members is compared in the methods that have both. The methods disagree on it if two put it in opposite orders, each by more than any stated margin, and it's otherwise too close to tell if one is within that margin. Signs are counted likewise. A percentage is null where the mean size is within the margin. Agreement between methods doesn't show that they're right.", "quantities": [{"quantity": "the energy of Hf(solid) + 6 CH4(g) + 3 NH3(g) → Hf(N(CH3)2)3* + 7.5 H2(g), in eV", "methods_and_checks": ["Plane-wave PAW DFT. rev-vdW-DF2 made the structures and vibrations, from starts that learned potentials proposed, and r²SCAN+rVV10, optB88-vdW and RPBE are single points on those structures. optB88-vdW is close kin to rev-vdW-DF2, so their agreement shows little, and RPBE has no dispersion, so it binds large fragments too weakly. A star marks what is adsorbed. Each fragment is alone in its cell on a clean face, where a film that grows is crowded and rough. Energies are electronic, with no zero-point energy unless they say so. Against 9 binding energies of H, O and small molecules on Ru, Rh and Ir, derived from measurements, the mean absolute error was 0.33 eV (29% of the mean size) in rev-vdW-DF2, 0.49 (43%) in r²SCAN+rVV10, 0.33 (29%) in optB88-vdW and 0.29 (25%) in RPBE. In rev-vdW-DF2, all of them were too strong. RPBE's error is mostly that of NH₃ and two alkanes, which it binds too weakly or not at all. In rev-vdW-DF2, 7 differences between them of over 0.2 eV (0.61 on average) were 25% off, and 100% had the right sign. So rev-vdW-DF2 missed our pass mark (0.2 eV and 25%, with differences under 50% off and 85% right in sign). Trends between faces are barely tested. No measured case had a halogen, a precursor or a large ligand, or was on Mo or a compound. In all 26 whole reactions that were checked against tabulated enthalpies (of metal halides, carbonyls and RuO₄), all four methods put the way from the gaseous precursor to the film too far uphill, by a mean 1.6 to 1.9 eV a molecule (47% to 57% of the mean size). Their spread doesn't show this error, and how it's shared among the steps is unknown."], "members": [{"member": "HfN(100)", "rev-vdW-DF2": 1.8, "r²SCAN+rVV10": 1.89, "optB88-vdW": 1.27, "RPBE": 5.21}, {"member": "HfSi(210)", "rev-vdW-DF2": 1.48, "r²SCAN+rVV10": 1.89, "optB88-vdW": 1.15, "RPBE": 4.76}], "agreement": {"margin": 0.05, "all methods but RPBE": {"on_each_member's_sign": {"agree": 2, "disagree": 0}, "on_each_pair's_order": {"agree": 0, "disagree": 0, "too_close_to_tell": 1}}, "all methods": {"on_each_member's_sign": {"agree": 2, "disagree": 0}, "on_each_pair's_order": {"agree": 0, "disagree": 0, "too_close_to_tell": 1}}, "r²SCAN+rVV10 against rev-vdW-DF2": {"on_each_member's_sign": {"agree": 2, "disagree": 0}, "on_each_pair's_order": {"agree": 0, "disagree": 0, "too_close_to_tell": 1}, "mean_difference": 0.25, "mean_absolute_difference_as_percent_of_the_mean_size": 15.2, "mean_absolute_difference_in_changes_between_members_as_percent_of_their_mean_size": 100.0}, "optB88-vdW against rev-vdW-DF2": {"on_each_member's_sign": {"agree": 2, "disagree": 0}, "on_each_pair's_order": {"agree": 1, "disagree": 0}, "mean_difference": -0.43, "mean_absolute_difference_as_percent_of_the_mean_size": 26.2, "mean_absolute_difference_in_changes_between_members_as_percent_of_their_mean_size": 62.5}, "RPBE against rev-vdW-DF2": {"on_each_member's_sign": {"agree": 2, "disagree": 0}, "on_each_pair's_order": {"agree": 1, "disagree": 0}, "mean_difference": 3.34, "mean_absolute_difference_as_percent_of_the_mean_size": 204.0, "mean_absolute_difference_in_changes_between_members_as_percent_of_their_mean_size": 40.6}}}]}